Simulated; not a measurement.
{"formula": "NiNpCl6", "space_group": "P-31m", "property": "altermagnetism and spin splitting", "method": {"name": "r²SCAN+U+rVV10 (U = 2.4 eV on Ni)", "program": "dft", "known_error": "Its classing of a given order agreed with a second analysis for all 137 antiferromagnets in our tests, so it is as sure as the calculated order and structure."}, "notes": ["These values belong to the calculated collinear order, which may well not be the real one, and another order would have others.", "The values leave out spin–orbit coupling.", "The remaining notes are on the crystal's structure and ground state.", "A partly filled 5f shell has several states in r²SCAN, and a calculation can end in one that is up to 0.1 eV per atom above the lowest, with another gap and another ranking of the magnetic orders.", "The moments on neptunium are the spins alone, without the orbital moment, which opposes the spin and is usually as large or larger. The real moments on neptunium, and their order, may be quite different, or they may vanish.", "r²SCAN puts the filled 5f levels of neptunium too high and the empty ones too low, so the real gap may be much wider than r²SCAN's, as it was by 1.5 to 2 eV in our tests of three dioxides.", "r²SCAN+U+rVV10 can choose the wrong magnetic order, or give one to a crystal that really has none."], "caution": "The crystal's structure or ground state is in some doubt; see the notes after the results.", "structure": {"cell": {"a": 6.232, "c": 6.347}, "sites": [["Ni", "1a", 0, 0, 0], ["Np", "1b", 0, 0, 0.5], ["Cl", "6k", 0.3132, 0, 0.2273]], "relaxed_in": "r²SCAN+U+rVV10 (U = 2.4 eV on Ni)", "starting_structure": "a calculated one from the Alexandria database"}, "values": {"is_altermagnet": false, "largest_spin_moment_within_a_sphere_μB": 2.86}, "ground_state": {"method": "r²SCAN+U+rVV10", "program": "dft", "energy_above_hull_meV_per_atom": 64, "magnetic_order": "antiferromagnetic", "kind_of_order_is_decided_in_this_method": false}, "notes_on_the_results": {"notes": ["In the calculated order, spins are opposed in all of the Ni–Np pairs at 3.17 Å. The real crystal's pattern can be another.", "It isn't an altermagnet, since a translation takes one spin's atoms to the other's, which makes the two spins' bands the same at every k-point. None of the orders that were searched is one.", "The remaining notes are on the crystal's structure and ground state.", "The crystal's relaxation began in space group C2/m with 8 atoms in the primitive cell, and ended within 0.03 Å of the higher symmetry of space group P-31m.", "The magnetic order is undecided, since the lowest states are too close to rank with confidence."]}}